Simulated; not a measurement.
{"formula": "CsErZnTe3", "space_group": "Cmcm", "property": "relaxed structure and ground state", "method": {"name": "optB86b-vdW", "program": "VASP 6.6.1", "in_general": "The crystal is relaxed with density functional theory in VASP, a plane-wave PAW code, using optB86b-vdW, a nonlocal van der Waals functional, with spin. DFT starts from a learned potential's guess (PET-MAD or PET-OMat) where that lies near the starting structure, and from the starting structure too where the guess goes far. A few collinear magnetic orders are tried wherever a moment survives, and the relaxation keeps the starting symmetry unless such an order lowers it. All this is at 0 K, for perfectly ordered crystals, without zero-point energy, spin–orbit coupling or a Hubbard U. VASP gives the energies, forces and stresses, and our own optimiser moves the atoms and the cell, with the stress corrected for the finite cutoff.", "caveats": ["Holding 4f in the core can leave false steps in formation energy against La and Lu, which keep it in the valence. We haven't measured them in optB86b-vdW. A frozen 4f shell overstates the lanthanides' contraction. In our r²SCAN tests against measured cells, insulators' volumes were typically 2% too large with Pr or Nd and 1 to 2% too small with Dy to Tm, against 0.5% too large with Y, La or Lu.", "Spin–orbit coupling, which is left out, may narrow this gap. In our tests on 257 tellurides, pooled over methods from PBE and r²SCAN to hybrids and G₀W₀, it took 0.2 eV off the gap in the median, and up to 0.6.", "Our PAW files hold the 4f electrons of Er in the core, as those of a trivalent ion, so its 4f moments and levels are left out unless a method treats that shell by name."]}, "notes": ["Er is calculated as trivalent, with its 4f electrons held in the core, so their moment and levels are left out.", "Holding 4f in the core can leave false steps in formation energy against La and Lu, which keep it in the valence. We haven't measured them in optB86b-vdW. A frozen 4f shell overstates the lanthanides' contraction. In our r²SCAN tests against measured cells, insulators' volumes were typically 2% too large with Pr or Nd and 1 to 2% too small with Dy to Tm, against 0.5% too large with Y, La or Lu."], "structure": {"cell": {"a": 4.354, "b": 16.703, "c": 11.525}, "sites": [["Cs", "4c", 0, 0.2539, 0.25], ["Er", "4a", 0, 0, 0], ["Zn", "4c", 0, 0.5402, 0.25], ["Te", "4c", 0, 0.9401, 0.25], ["Te", "8f", 0, 0.3767, 0.554]], "relaxed_in": "optB86b-vdW", "starting_structure": "a measured one from the Crystallography Open Database", "before_relaxation": {"space_group": "Cmcm", "cell": {"a": 4.36, "b": 16.706, "c": 11.534}, "sites": [["Cs", "4c", 0, 0.2552, 0.25], ["Er", "4a", 0, 0, 0], ["Zn", "4c", 0, 0.5398, 0.25], ["Te", "4c", 0, 0.9412, 0.25], ["Te", "8f", 0, 0.3779, 0.5552]]}}, "values": {"volume_Å3_per_atom": 34.92, "density_g_per_cm3": 5.93, "formation_energy_eV_per_atom": -1.109, "band_gap_eV": 1.31, "least_direct_gap_eV": 1.31, "magnetic_order_without_4f_moments": "none"}, "measured": ["Measured at 153 K: a = 4.360 Å, b = 16.706 Å and c = 11.534 Å (Yao et al., Inorganic Chemistry, 2004; COD 4312036). The relaxed volume is 0.2% smaller. In the measured cell, the relaxed fractional coordinates put every atom within 0.03 Å of its measured place."], "notes_on_the_results": {"notes": ["Relaxed CsErZnTe₃: space group Cmcm, 12 atoms in the primitive cell, 34.92 Å³ per atom, 5.93 g/cm³", "Neighbours: Cs has 8 Te (2 at 3.80, 4 at 3.82 and 2 at 4.06 Å). Er has 6 Te (2 at 3.05 and 4 at 3.06 Å) [ErTe₆ octahedron]. Zn has 4 Te (2 at 2.65 and 2 at 2.75 Å) [ZnTe₄ tetrahedron, angles 105 to 117°]. Te1 has 2 Zn at 2.75 Å (105° apart), 2 Er at 3.05 Å and 2 Cs at 3.80 Å. Te2 has 1 Zn at 2.65 Å, 2 Er at 3.06 Å and 3 Cs (2 at 3.82 and 1 at 4.06 Å). The shortest Er–Zn distance is 3.67 Å.", "Formation energy: −1.109 eV per atom, from bcc Cs (space group Im-3m), hcp Er (space group P6_3/mmc), hcp Zn (space group P6_3/mmc) and trigonal Te (space group P3_121).", "Magnetism: no moments survive from a start with parallel spins. Er's 4f moment is left out, since its 4f electrons are held in the core.", "Band gap (optB86b-vdW): 1.31 eV, direct, at Γ. Spin–orbit coupling, which is left out, may narrow this gap. In our tests on 257 tellurides, pooled over methods from PBE and r²SCAN to hybrids and G₀W₀, it took 0.2 eV off the gap in the median, and up to 0.6."]}, "run_times": {"this_calculation": ["VASP, optB86b-vdW single point, 2 runs (12 atoms): 57 s (16 k-points, spin-polarised, light settings) and 1.7 min (81 k-points) on 16 vCPUs.", "The learned potential PET-OMat, finite-difference Hessian to precondition DFT's relaxation, 2 runs (12 atoms): 10 to 13 s each on 4 vCPUs (Intel Xeon).", "VASP, optB86b-vdW relaxation, 2 runs (12 atoms): 3.6 min (16 k-points, 4 steps) and 4.0 min (81 k-points, 3 steps) on 16 vCPUs.", "VASP, optB86b-vdW single point with band energies (12 atoms, 24 k-points, bands at 57 k-points): 3.9 min on 16 vCPUs (AMD EPYC).", "Together these used 3.8 vCPU-hours."]}}